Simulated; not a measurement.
{"formula": "Ca4SeS3", "space_group": "P2/c", "property": "refractive index and optical absorption", "method": {"name": "r²SCAN by independent particles, moved to HSE06's gap, without excitons, local fields, phonons or spin–orbit coupling", "program": "dft", "known_error": "In our tests on 54 crystals with direct gaps over 1.2 eV, it missed the refractive index measured below the gap by 3% on average, while Abbe numbers were about a quarter too high, and absorption near the edge was often only half the measured."}, "notes": ["The onsets share the error of HSE06's gap. In our tests on 150 semiconductors to which it gave 1 to 4 eV, HSE06 missed the measured gap by 0.3 eV on average, and was up to about 1 eV too narrow in ionic ones.", "The remaining notes are on the crystal's structure and ground state.", "The gap in r²SCAN is typically 20 to 30% too narrow, by our tests."], "caution": "Some of these results are doubtful; see the notes after them.", "values": {"refractive_index_at_long_wavelengths": 2.16, "electronic_permittivity": 4.66, "refractive_index_at_589_nm": 2.25, "birefringence_at_long_wavelengths": 0.0, "birefringence_at_589_nm": 0.0, "abbe_number": 18, "onset_of_direct_absorption_at_1_per_μm_eV": 4.07, "onset_above_band_gap_eV": 0.82, "onset_of_direct_absorption_at_10_per_μm_eV": 4.2, "direct_absorption_at_589_nm_per_μm": 0, "efficiency_of_an_ideal_solar_cell_0.5_μm_thick_by_direct_absorption_percent": 0.1}, "structure": {"cell": {"a": 7.05, "b": 8.143, "c": 7.049, "beta": 109.48}, "sites": [["Ca", "4g", 0.2513, 0.121, 0.0043], ["Ca", "4g", 0.2573, 0.3709, 0.4987], ["Se", "2e", 0, 0.6257, 0.25], ["S", "2e", 0, 0.1239, 0.25], ["S", "2f", 0.5, 0.3738, 0.25], ["S", "2f", 0.5, 0.8761, 0.25]], "relaxed_in": "r²SCAN", "starting_structure": "a calculated one from the Alexandria database"}, "ground_state": {"method": "r²SCAN", "program": "dft", "energy_above_hull_meV_per_atom": 7, "magnetic_order": "none"}, "notes_on_the_results": {"notes": ["Every transition is moved up by 0.57 eV, which makes the least direct gap 3.25 eV, as in HSE06. That is also its band gap.", "The transition across r²SCAN's least direct gap, at Γ, is forbidden or nearly so: its Kane energy 2|p|²/m is under 0.01 eV. The first transition at that point whose mean Kane energy is 1 eV or more lies 0.85 eV higher.", "Direct absorption that is under 1 per μm, but can still matter in a thick piece, begins at the least direct gap of 3.25 eV.", "Some polarisation reaches 1 per μm at 3.91 eV, and at 4.09 eV all of them do, a spread of 0.17 eV. The first polarisation lies at 29° from c and the last along b, 90° apart.", "Up to 10 eV, the mean ε₂, smoothed, has a peak of 7.5 at 7.2 eV.", "Spin–orbit coupling, which is left out, narrows the band gap by 0.06 eV, and may move the onsets by as much."]}, "run_times": {"this_property": ["HSE06 single point with band energies (16 atoms, 36 k-points, bands at 1 k-point): 41 s on 16 vCPUs (AMD EPYC).", "r²SCAN single point with independent-particle optics, 2 runs (16 atoms, 48 k-points): 28 s (1 k-point for the optics, 72 empty bands) and 26 min (111 empty bands) on 4 vCPUs (AMD EPYC).", "Together these used 1.9 vCPU-hours."]}}